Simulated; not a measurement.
{"formula": "Ga3AlP4", "space_group": "P-43m", "property": "a dopant's or impurity's charge states, levels and formation energy", "of": {"defect": "Sn on Ga's site"}, "series": ["Guests on Ga's site in Ga3AlP4 (P-43m)", "Sn on Ga's site in different crystals"], "results": {"r²SCAN": {"method": {"name": "r²SCAN supercell at one k-point, searched from several starting structures in PBEsol, corrected for its size, and set against HSE06's band edges, with the energies of the states that are stable or nearly so from a larger supercell of 96 atoms", "program": "VASP 6.6.1 for the supercells and the alignment of the band edges, and our DFT code for the host's permittivities, gap in HSE06 and competing phases, with our own scripts for the search, the relaxations and the size correction", "known_error": "As it's run here, 16 levels of single donors were 0.12 eV from measured ones on average, or 39% of their mean depth. It gave no value for 4 more, which may be the harder ones. The tests of the method as it's run here weren't blind: the calculation, and our rules for which values count, were refined after results on those cases had been seen, though nothing was fitted to them. With earlier builds and no larger supercell, a blind test missed our pass mark on 20 donors, whose depths were 0.15 eV from measured ones on average (75% of the mean depth). Formation energies were checked only for 8 interstitial 3d metals in Si, and were 0.43 eV (16%) from measured ones on average, and mostly too low.", "formation_energies": "They are VASP's, all shifted by under 0.01 eV, which is our DFT code's difference from it on single points at a charge of +1, each with its own elements. That is because VASP's PAW files here are lighter."}, "values": {"host_band_gap_in_HSE06_eV": 2.29, "stable_charges": [1, 0], "further_charges_may_be_stable": true, "transition_levels": [{"charges": "+1/0", "rests_on": "a hydrogen-like model with r²SCAN's band mass", "above_valence_band_eV": 2.25, "below_conduction_band_eV": 0.04, "kind": "shallow donor"}], "formation_energy_with_fermi_level_at_valence_band_top_eV": {"+1": -0.81, "0": 1.44}, "formation_energy_with_fermi_level_in_mid_gap_eV": 0.34, "growth_for_these_energies": {"favours_the_defect": "most", "chemical_potentials_from_elements_at_0_K_eV": {"Sn": 0.0, "Ga": -0.94}, "in_equilibrium_with": ["solid SnP from our own calculations", "solid GaP from the Materials Project"]}}, "bader_charges": {"method": "Bader's partition of r²SCAN's density in our DFT code, on VASP's structures and spins, in units of e. They are usually much smaller than formal charges.", "by_the_cell's_charge": {"+1": {"guest": 1.08, "atom_that_it_replaces": 0.92, "nearest_neighbours": [{"element": "P", "count": 4, "mean_charge": -1.18, "in_the_perfect_crystal": -1.24}]}}}, "second_code": {"method": "Our DFT code repeated the stable states in r²SCAN as single points on VASP's structures and spins, with its own PAW files and its own energies of the elements. It then searched each for a lower electronic state, with the spin free and the atoms held. The structures, the band edges, any change in a larger supercell and any hydrogen-like estimate are taken from the first calculation, so those aren't checked.", "formation_energy_from_the_elements_in_mid_gap": {"VASP_eV": 1.28, "dft_eV": 1.28, "difference_as_percent": 0.1}, "search_by_charge": {"+1": "It found no state more than 0.05 eV lower."}}}, "HSE06": {"method": {"name": "HSE06 supercell at one k-point, with the atoms relaxed from where r²SCAN left them after a search in PBEsol, and corrected for its size, with r²SCAN's changes of energy in a larger supercell of 96 atoms", "program": "Our DFT code, after the semilocal runs in VASP 6.6.1, with our own scripts for the search, the relaxations and the size correction", "known_error": "As it's run here, 19 levels of single donors were 0.10 eV from measured ones on average, or 32% of their mean depth. It gave no value for 1 more, which may be the harder ones. The tests of the method as it's run here weren't blind: the calculation, and our rules for which values count, were refined after results on those cases had been seen, though nothing was fitted to them. With an earlier build of VASP, no larger supercell and the atoms held, a blind test missed our pass mark on 20 donors, whose depths were 0.13 eV from measured ones on average (59% of the mean depth)."}, "values": {"host_band_gap_eV": 2.29, "stable_charges": [1, 0], "further_charges_may_be_stable": true, "transition_levels": [{"charges": "+1/0", "above_valence_band_eV": 2.14, "below_conduction_band_eV": 0.15, "doubt": "One of its states may have a widely spread carrier, so it is less sure"}]}, "second_code": {"method": "For a random sample, VASP repeated this study in HSE06 with its own PAW files, from the same structures of r²SCAN's, which it relaxed. It shares the host's gap, the step from the supercell's k-point to the valence-band top, the permittivity and r²SCAN's changes in a larger supercell. It tried only the spins that r²SCAN had, and made no search for a lower state.", "differences": "The charges that come out stable in the supercell, before any doubt of them, are +1, 0 in our DFT code, but +1 in VASP.", "formation_energy_from_the_elements_in_mid_gap": {"dft_eV": 1.27, "VASP_eV": 1.25, "difference_as_percent": -2.0}}}, "DD-RSH-CAM": {"method": {"name": "DD-RSH-CAM supercell at one k-point, with the atoms relaxed from where r²SCAN left them after a search in PBEsol, and corrected for its size, with r²SCAN's changes of energy in a larger supercell of 96 atoms", "program": "Our DFT code, after the semilocal runs in VASP 6.6.1, with our own scripts for the search, the relaxations and the size correction", "known_error": "As it's run here, 20 levels of single donors were 0.15 eV from measured ones on average, or 50% of their mean depth, and mostly too deep. The tests of the method as it's run here weren't blind: the calculation, and our rules for which values count, were refined after results on those cases had been seen, though nothing was fitted to them. With an earlier build of VASP, no larger supercell and the atoms held, a blind test missed our pass mark on 17 donors, whose depths were 0.19 eV from measured ones on average (79% of the mean depth)."}, "values": {"stable_charges": null, "transition_levels": null}, "second_code": {"method": "For a random sample, VASP repeated this study in DD-RSH-CAM with its own PAW files, from the same structures of r²SCAN's, which it relaxed. It shares the host's gap, the step from the supercell's k-point to the valence-band top, the permittivity and r²SCAN's changes in a larger supercell. It tried only the spins that r²SCAN had, and made no search for a lower state."}}}, "agreement": "The functionals r²SCAN and HSE06 agree that this defect can turn positive (a donor level), and that it is stable at a charge of +1 and 0. A level counts here however deep it is, and needn't dope the crystal. Further charges may be stable in each. The defect has no settled list of charges in DD-RSH-CAM. The one level that can be compared is (+1/0): r²SCAN and HSE06 put it 98% and 93% of the way up their gaps, and differ by 5% of the gap. In r²SCAN it is taken as shallow, with a hydrogen-like model's depth. Levels that aren't settled in DD-RSH-CAM are left out of this comparison, and may differ more. These results aren't independent: the hybrids start from r²SCAN's structures and spins, or from each other's, and try no other charge, and r²SCAN takes HSE06's band edges.", "formation_energy_from_the_elements_in_mid_gap": {"about": "The guest comes from its element at 0 K, and any atom that it replaces returns to its own, so no compound limits their chemical potentials. The Fermi level is in the middle of HSE06's gap, and each method has its own lowest charge there. The elements have r²SCAN's structures and magnetic orders in each method, but for weak moments and moves worth under 0.05 eV, and any change that r²SCAN found in a larger supercell is added in each. Unless it's noted otherwise, the r²SCAN and rev-vdW-DF2 values are VASP's, shifted by our DFT code's difference from it on single points in r²SCAN. The HSE06 value comes from the same code and supercells as its levels, with no dispersion forces. The rev-vdW-DF2 value comes from single points in VASP on r²SCAN's structures and spins, at each charge within 0.5 eV of the lowest in r²SCAN. HSE06's and rev-vdW-DF2's formation energies haven't been checked against measurements.", "r²SCAN": {"program": "VASP, shifted towards our DFT code", "charge": 1, "energy_eV": 1.28}, "HSE06": {"program": "our DFT code", "charge": 1, "energy_eV": 1.27, "by_charge_with_fermi_level_at_valence_band_top_eV": {"+1": 0.13, "0": 2.27}}, "rev-vdW-DF2": {"program": "VASP, shifted towards our DFT code", "charge": 1, "energy_eV": 1.24}, "agreement": {"on_the_sign": "they agree", "spread_eV": 0.04, "spread_as_percent_of_the_mean_size": 3}}, "explaining_quantities": {"about": "These are for the first supercell, and the charges that came out stable, except those whose energy is only an estimate. Each functional relaxes from the last one's structure, and stops once it's predicted to gain under 8 meV more (16 in r²SCAN, after its first step), so distances may be a few hundredths of an Å off its own minimum, or still the last one's. One k-point can split bonds that should be equal, by as much as 6% for a soft centre in a narrow gap, and so a splitting of that size doesn't show a real distortion. A guest's move off its site may be false too. Orbitals are Kohn–Sham ones at the supercell's one k-point, which misses the band edges, and count from that functional's own valence-band top with no correction for the cell's charge, so they aren't transition levels. The nearest atoms needn't all be bonded.", "host_band_edges_on_r²SCAN's_structure_with_the_mean_potentials_aligned": {"r²SCAN": {"valence_band_top_eV": 0.0, "conduction_band_bottom_eV": 1.89}, "HSE06": {"valence_band_top_eV": -0.26, "conduction_band_bottom_eV": 2.03}}, "host_static_permittivity_in_r²SCAN_principal_values": [10.9, 10.9, 10.9], "r²SCAN": {"moments_and_shares": "within VASP's atomic spheres", "nearest_atoms_of_the_replaced_atom_Å": {"P": [2.36, 2.36, 2.36, 2.36]}, "by_charge": {"+1": {"no_atom_moved_in_this_functional": true, "nearest_atoms_Å": {"P": [2.5, 2.49, 2.49, 2.5]}, "guest_off_its_site_Å": 0.0, "largest_move_of_a_host_atom_Å": 0.13, "the_cell's_moment_μB": 0, "highest_filled_orbital": {"eV": -0.71, "percent_on_the_guest": 1}, "lowest_empty_orbital": {"eV": 1.93, "percent_on_the_guest": 14}}}}, "HSE06": {"moments_and_shares": "Hirshfeld's and Voronoi's, in our DFT code", "nearest_atoms_of_the_replaced_atom_Å": {"P": [2.36, 2.36, 2.36, 2.36]}, "by_charge": {"+1": {"no_atom_moved_in_this_functional": true, "nearest_atoms_Å": {"P": [2.5, 2.49, 2.49, 2.5]}, "guest_off_its_site_Å": 0.0, "largest_move_of_a_host_atom_Å": 0.13, "the_cell's_moment_μB": 0, "highest_filled_orbital": {"eV": -0.75, "percent_on_the_guest": 1}, "lowest_empty_orbital": {"eV": 2.36, "percent_on_the_guest": 6}}, "0": {"no_atom_moved_in_this_functional": true, "nearest_atoms_Å": {"P": [2.5, 2.5, 2.52, 2.52]}, "guest_off_its_site_Å": 0.03, "largest_move_of_a_host_atom_Å": 0.16, "the_cell's_moment_μB": 1, "moment_on_the_guest_μB": 0.07, "highest_filled_orbital": {"eV": 2.06, "percent_on_the_guest": 6}, "lowest_empty_orbital": {"eV": 2.38, "percent_on_the_guest": 6}}}}, "DD-RSH-CAM": {"moments_and_shares": "Hirshfeld's and Voronoi's, in our DFT code", "nearest_atoms_of_the_replaced_atom_Å": {"P": [2.37, 2.37, 2.37, 2.37]}, "by_charge": {"+1": {"is_settled": false, "nearest_atoms_Å": {"P": [2.48, 2.48, 2.48, 2.48]}, "guest_off_its_site_Å": 0.0, "largest_move_of_a_host_atom_Å": 0.12, "the_cell's_moment_μB": 0, "highest_filled_orbital": {"eV": -0.73, "percent_on_the_guest": 1}, "lowest_empty_orbital": {"eV": 2.49, "percent_on_the_guest": 5}}, "0": {"is_settled": false, "nearest_atoms_Å": {"P": [2.48, 2.48, 2.5, 2.5]}, "guest_off_its_site_Å": 0.03, "largest_move_of_a_host_atom_Å": 0.13, "the_cell's_moment_μB": 1, "moment_on_the_guest_μB": 0.06, "highest_filled_orbital": {"eV": 2.02, "percent_on_the_guest": 6}, "lowest_empty_orbital": {"eV": 2.51, "percent_on_the_guest": 5}}}}}, "structure": {"host": {"relaxed_in": "r²SCAN", "relaxed_by": "our DFT code", "cell": {"a": 5.459}, "sites": [["Ga", "3c", 0, 0.5, 0.5], ["Al", "1a", 0, 0, 0], ["P", "4e", 0.25, 0.25, 0.25]], "starting_structure": "an ordered model of a disordered alloy, made by putting other elements into a structure from the Materials Project or the Crystallography Open Database and relaxing it with the learned potential PET-OMat"}, "defect_in_r²SCAN": {"supercell_vectors_Å": [[-5.459, -5.459, 5.459], [-5.459, 5.459, 5.459], [-5.459, 0.0, -10.919]], "the_16_nearest_atoms_from_the_guest_by_charge_Å": {"+1": [["P", 1.44, -1.44, -1.44], ["P", 1.44, 1.44, 1.44], ["P", -1.45, 1.44, -1.44], ["P", -1.45, -1.44, 1.44], ["Al", -0.03, -2.75, -2.76], ["Al", 0.03, -2.75, 2.76], ["Ga", 2.76, -2.76, 0.03], ["Ga", 2.76, 0.03, -2.76], ["Ga", -2.77, -2.76, -0.03], ["Al", 0.01, 2.76, -2.76], ["Al", -0.01, 2.76, 2.76], ["Ga", -2.77, 0.03, 2.76], ["Ga", 2.77, -0.02, 2.77], ["Ga", -2.77, -0.02, -2.76], ["Ga", 2.77, 2.77, -0.02], ["Ga", -2.77, 2.77, 0.02]]}}}, "notes": {"on all the methods": ["Charges from +1 to −1 were calculated, in a supercell of 48 atoms whose images lie 9.5 Å apart. There, at one mean-value k-point, away from Γ, VASP relaxed 29 defect structures with PBEsol, and then, with r²SCAN, the best at each charge that the defect held. A relaxation stops, often at its first step in the second functional, once it is predicted to gain under 4 meV more in the first or 8 meV in the second (16 after its first step), and that gain is counted. One that runs out of steps may have up to 50 meV left. The size correction (after Kumagai and Oba) uses a static permittivity of 10.9. Of the structures in PBEsol, 16 began from random distortions, at charges of +1 and −1, and eleven of these came to no usable end. Where PBEsol left other forms near the best there, the lowest few were relaxed in r²SCAN too. Last, two in PBEsol began from the best structure of a nearby charge. That stage found no clearly lower state that is counted.", "Every value leaves out spin–orbit coupling, which in r²SCAN narrows the host's gap by 0.02 eV (1%).", "The host was relaxed with its symmetry kept. On a coarser k-mesh that both codes took, VASP's gap with the supercell's PAW files differs from our DFT code's in HSE06 by +0.000 eV (+0.0%), and in DD-RSH-CAM by +0.007 eV (+0.3%).", "DD-RSH-CAM's share of exact exchange comes from the electronic permittivity in r²SCAN, and wasn't made self-consistent. Fitted to the screening in the random-phase approximation on r²SCAN's bands, its inverse range is 1.25 Å⁻¹.", "The search can still miss a lower structure. In 91 settled defects of a random sample, twelve further random starting structures at each charge that they held lowered the least energy at some Fermi level by over 0.1 eV in 11, in r²SCAN's first supercell. The median of those falls was 0.4 eV (17% of the gap), and the largest 1.9 eV. Counting unstable charges too, 27 of 424 states fell by over 0.1 eV. This record's values include no such further random structures.", "To scale any error here, 0.1 eV is 4.4% of this crystal's gap in HSE06. The tests and other runs of ours that the methods' notes cite mostly used earlier builds of the programs."], "on r²SCAN": ["Aligned by the mean electrostatic potential, HSE06's valence-band top lies 0.26 eV below r²SCAN's, and its conduction-band bottom 0.14 eV above r²SCAN's, whose gap is 1.89 eV with the supercell's settings. Unless it is said below, a deep level stays put while those edges move, so its depth changes by that edge's shift.", "With r²SCAN, VASP also relaxed the states that are stable or nearly so in a larger supercell, of 96 atoms whose images lie 13.4 Å apart, and corrected them likewise. That changed their energies by −0.01 eV at +1 and +0.06 eV at −1. The results include those changes, while the structures are the first cell's. Any other charge takes the change of the nearest one that was repeated. Counting from the valence-band top, the first cell alone gave (+1/0) shallow, about 0.04 eV from the conduction-band bottom by a hydrogen-like model.", "The level (+1/0) is shallow: no deeper state of its electron was found by a search that began in PBEsol, and a hydrogen-like model with a calculated band mass of 0.35 free-electron masses binds it by roughly 0.04 eV.", "At a charge of +1, it has 4 P at 2.50 Å, where Ga had 4 P at 2.36 Å.", "These energies put the crystal 3 meV per atom above its competing phases of other formulas, which is within the functional's error, so it is taken as level with them, which narrows the chemical potentials' range or fixes them.", "At a charge of −1 the extra electrons spread widely from each of the search's usual starting structures that settled in PBEsol, whose conduction band lies too low. So four distorted starting structures were relaxed again at a k-point where that band lies 0.43 eV higher. The lowest structure that kept those electrons localised was relaxed in r²SCAN at the usual k-point, but gave no such state there. A DX centre isn't ruled out.", "With the Fermi level at the valence-band top, the formation energy is 3.94 eV at a charge of −1. By these runs that charge is never stable, and in a larger cell the defect may not keep it.", "With the Fermi level less than 0.81 eV above the valence-band top its energy is below zero, so it would form until it had pushed the Fermi level back.", "The chemical potentials rest on energies at 0 K in r²SCAN, by our DFT code, of the elements, the host and any competing phases, each relaxed within its symmetry and searched for lower magnetic states in small cells. Those phases were picked from lists of known and predicted crystals by earlier calculations and learned potentials' estimates, so one may have been missed. Unmeasured cells that seem to be only the host with a little of the guest weren't counted.", "The formation energy depends only on the difference between the two chemical potentials, and other pairs may give the same.", "Only the nearest neighbours are listed, so longer bonds may be left out."], "on HSE06": ["Our DFT code then relaxed the perfect cell and three of the defect's structures in HSE06, on the same lattice. The perfect cell's atoms hardly moved. The valence-band top and the gap of 2.29 eV are HSE06's by our DFT code for the crystal's own cell, whose atoms were relaxed likewise, but on a k-mesh and with its symmetry kept. That hardly changed the gap.", "A carrier is widely spread in the hybrid. Such an electron's level is less sure.", "At each structure's end our DFT code searched for a lower electronic state, with the net spin free. The atoms were held in that search, so it can miss a state that is lower only once they have moved. For the states that count it found none more than 0.03 eV lower.", "With r²SCAN, VASP also relaxed the states that are stable or nearly so in a larger supercell, of 96 atoms whose images lie 13.4 Å apart, and corrected them likewise. That changed their energies by −0.01 eV at +1 and +0.06 eV at −1. HSE06 wasn't run in that cell, and its energies at those charges are given the same changes. Any other charge takes the change of the nearest one that was repeated.", "As the Fermi level rises through the gap, the defect's charge goes from +1 to 0. (+1/0) lies 2.14 eV above the valence-band top and 0.15 eV below the conduction-band bottom. No negative state was found to be stable in the gap (though the crossing (0/−1) lies only 0.10 eV inside the conduction band).", "Counting from the valence-band top, the study from r²SCAN's energies, in the same gap, has (+1/0) shallow, about 0.04 eV from the conduction-band bottom by a hydrogen-like model.", "At a charge of +1, it has 4 P at 2.50 Å, where Ga had 4 P at 2.36 Å. At a charge of 0, with one unpaired electron, it has 4 P at 2.51 Å, where Ga had 4 P at 2.36 Å.", "The defect's own relaxation in HSE06 gained 0.00 eV at +1, 0.00 eV at 0 and 0.10 eV at −1. At a charge of 0 a carrier has a wide orbital, which in so small a cell gains up to 0.13 eV too much by exchange with itself, so it may be bound that much less.", "At a charge of −1 the extra electrons spread widely from each of the search's usual starting structures that settled in PBEsol, whose conduction band lies too low. So four distorted starting structures were relaxed again at a k-point where that band lies 0.43 eV higher. The lowest structure that kept those electrons localised was relaxed in r²SCAN at the usual k-point, but gave no such state there. A DX centre isn't ruled out.", "Only the nearest neighbours are listed, so longer bonds may be left out."], "on DD-RSH-CAM": ["Our DFT code then relaxed the perfect cell and three of the defect's structures in DD-RSH-CAM, on the same lattice. The perfect cell's atoms moved by up to 0.01 Å, which gained 0.01 eV, and the defect's structures were given the same moves beforehand. The valence-band top and the gap of 2.38 eV are DD-RSH-CAM's by our DFT code for the crystal's own cell, whose atoms were relaxed likewise, but on a k-mesh and with its symmetry kept. That widened the gap by 0.01 eV. DD-RSH-CAM's share of exact exchange falls from 100% at short range to 11% at long range, which is the inverse of the crystal's electronic permittivity, and is half way between at 0.4 Å.", "At each structure's end our DFT code searched for a lower electronic state, with the net spin free. The atoms were held in that search, so it can miss a state that is lower only once they have moved. For the states that count it found none more than 0.03 eV lower.", "With r²SCAN, VASP also relaxed the states that are stable or nearly so in a larger supercell, of 96 atoms whose images lie 13.4 Å apart, and corrected them likewise. That changed their energies by −0.01 eV at +1 and +0.06 eV at −1. DD-RSH-CAM wasn't run in that cell, and its energies at those charges are given the same changes. Any other charge takes the change of the nearest one that was repeated.", "Its levels in DD-RSH-CAM aren't settled, since at a charge of 0 a carrier has a wide orbital, which in so small a cell gains up to 0.2 eV too much by exchange with itself.", "Counting from the valence-band top, the study from r²SCAN's energies, in HSE06's gap of 2.3 eV, has (+1/0) shallow, about 0.04 eV from the conduction-band bottom by a hydrogen-like model.", "These further numbers aren't settled. By DD-RSH-CAM's own states, at +1, 0 and −1, (+1/0) lies 0.20 eV below the conduction-band bottom. The energy of so spread an electron depends on the cell. At its one k-point, the perfect crystal's lowest empty level lies 0.27 eV above the conduction-band bottom, and the electron gains up to 0.21 eV by exchange with itself."]}, "run_times": ["HSE06 single point, with a search for lower states, in our DFT code (48 atoms): 96 s on 8 vCPUs (AMD EPYC).", "HSE06 relaxation, with a search for lower states, in our DFT code, 4 runs (48 atoms): 35 to 613 s each on 8 vCPUs (AMD EPYC, Intel Xeon).", "HSE06 band edges of the host in our DFT code (8 atoms): 6 s on 16 vCPUs (AMD EPYC).", "HSE06 relaxation of the host's own cell in our DFT code (8 atoms): 9 s on 8 vCPUs (AMD EPYC).", "HSE06 band edges of the host in our DFT code (8 atoms): 7 s on 8 vCPUs (AMD EPYC).", "DD-RSH-CAM single point, with a search for lower states, in our DFT code (48 atoms): 88 s on 8 vCPUs (AMD EPYC).", "DD-RSH-CAM relaxation, with a search for lower states, in our DFT code, 4 runs (48 atoms): 55 to 598 s each on 8 vCPUs (AMD EPYC, Intel Xeon).", "DD-RSH-CAM band edges of the host in our DFT code (8 atoms): 7 s on 16 vCPUs (AMD EPYC).", "DD-RSH-CAM relaxation of the host's own cell in our DFT code (8 atoms): 35 s on 8 vCPUs (Intel Xeon).", "DD-RSH-CAM band edges of the host in our DFT code (8 atoms): 15 s on 8 vCPUs (AMD EPYC).", "HSE06 single point of a reference in our DFT code, 2 runs (2 to 4 atoms): 12 to 23 s each on 8 vCPUs (AMD EPYC).", "r²SCAN single point, with a search for lower states, in our DFT code, 2 runs (48 atoms): 35 to 41 s each on 8 vCPUs (Intel Xeon).", "r²SCAN single point of a reference in our DFT code, 2 runs (2 to 4 atoms): 5 to 6 s each on 8 vCPUs (AMD EPYC)."]}